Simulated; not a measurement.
{"formula": "Ca2RhZn3Ge4", "space_group": "P-4m2", "property": "optical response and colour of a metal", "method": {"name": "r²SCAN", "program": "dft", "known_error": "In our tests on 21 metals, its reflectance near 633 nm missed the measured one by 4 percentage points in the median, but by 19 to 28 in copper, TiN and AuAl₂, and in an earlier test by 38 in VN."}, "notes": ["The spectrum is that of independent particles, without local fields or spin–orbit coupling. The free electrons' damping isn't calculated, but taken as 0.1 eV. The transitions between bands are smeared by 0.1 eV, and their lifetimes, which would smooth peaks and dips, are left out.", "A reflectance is a flat surface's at normal incidence, and the colour is that of its mirror reflection in daylight. They and ε are means over polarisations. The film is free-standing and has that mean ε, and the sunlight is AM1.5G. The sphere is far smaller than the wavelength, and a value for a range is a mean over photon energy. The dip is the lowest clear local minimum from 390 to 750 nm, and its place is only rough.", "The lowest plasmon is taken as the first energy at which ε₁ rises through zero with an ε₂ under 2, or under 5 if that zero is sharp. The strongest peak of energy loss can lie far higher. Over 8 eV ε₁ often grazes zero, so the plasmon can be many eV wide, and another zero could have counted. Its energy hasn't been tested against measurement."], "values": {"unscreened_plasma_energy_of_free_electrons_eV": 5.08, "least_unscreened_plasma_energy_over_polarisations_eV": 3.75, "polarisation_of_plasmon_and_onset": "across c", "lowest_plasmon_eV": 14.57, "interband_onset_eV": null, "reflectance_percent": {"450 nm": 53, "550 nm": 51, "633 nm": 55, "650 nm": 57}, "permittivity_at_633_nm": {"ε1": -1.9, "ε2": 11}, "dip_in_reflectance": {"wavelength_nm": 510, "reflectance_percent": 48}, "interband_ε2": {"0.5 eV": 73, "0.75 eV": 35, "1 eV": 35, "1.25 eV": 25, "1.5 eV": 16, "2 eV": 12, "3 eV": 12, "5 eV": 8.3}, "plasmonic_quality_−ε1/ε2_at_633_nm": 0.17, "colour_CIELAB": {"L*": 77, "a*": 4, "b*": -2, "C*": 5}, "sunlight_absorbed_by_an_opaque_piece_percent": 36, "daylight_through_a_10_nm_film_percent": 32, "width_of_hyperbolic_range_eV": 0.0, "absorption_of_a_small_sphere_in_water_um2_per_um3": {"400 to 700 nm": 18, "700 to 1350 nm": 5.4}, "mean_interband_ε2_from_800_to_2500_nm": 33}, "structure": {"cell": {"a": 4.195, "c": 10.611}, "sites": [["Ca", "2g", 0, 0.5, 0.2429], ["Rh", "1a", 0, 0, 0], ["Zn", "1b", 0.5, 0.5, 0], ["Zn", "2g", 0, 0.5, 0.6394], ["Ge", "1c", 0.5, 0.5, 0.5], ["Ge", "1d", 0, 0, 0.5], ["Ge", "2g", 0, 0.5, 0.8699]], "relaxed_in": "r²SCAN", "starting_structure": "a calculated one from the Alexandria database"}, "ground_state": {"method": "r²SCAN", "program": "dft", "energy_above_hull_meV_per_atom": 87, "magnetic_order": "none"}, "notes_on_the_results": {"notes": ["The free electrons' plasma energy is 5.08 eV (5.6 across c and 3.8 along c). The plasmon is given for light polarised across c, where the crystal conducts best. That polarisation's ε₁ first rises through zero at 3.88 eV, but with an ε₂ of 8.0 that is too damped to count as a plasmon. The lowest zero that is sharp, or has little loss, is the plasmon at 14.57 eV.", "Up to 8 eV, the mean ε₂ of the transitions between bands has local peaks of 15 at 2.6 eV and 12 at 4.2 eV. For light polarised across c, the ε₂ of the transitions between bands is already over 1 at 0.3 eV, the lowest energy that is looked at, so no onset is given. A clear window, in which it stays under 1 just above the plasmon, is looked for only where the plasmon lies under 5 eV.", "At 633 nm, by axis, ε is −7.4 + 9.9i across c and 9.1 + 14i along c. Depending on the polarisation, it reflects 62% across c and 42% along c, a contrast of 20 points.", "Between 0.5 and 5 eV, a small sphere of it in water absorbs with its most prominent peak at 3.56 eV, where its cross-section for each volume is 45 μm² per μm³ and ε is −2.1 + 7.1i for the polarisation that absorbs most. By 5 eV that cross-section has risen further, to 67. The sphere's plasmon needs ε₁ near −3.5 and a small ε₂.", "From 1.56 eV to 3.18 eV, ε₁ is negative for one polarisation and positive for another, and that is the widest of several such stretches. But to count as hyperbolic it has to be larger in size than ε₂ in both, and no such range is 0.05 eV wide. Within that stretch it comes nearest at 1.88 eV, where ε is −9.9 + 9.5i across c and 8.6 + 12i along c."]}, "run_times": {"this_property": ["r²SCAN single point with independent-particle optics (10 atoms, 324 k-points, 162-point k-mesh for the optics, 136 bands, k·p interpolation between the k-points): 1.7 min on 4 vCPUs (AMD EPYC)."]}}